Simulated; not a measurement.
{"formula": "Ni14ZnGa", "space_group": "Amm2", "property": "plasma frequency and Fermi velocity", "method": {"name": "r²SCAN", "program": "The DFT code and BoltzTraP2 26.3.1", "known_error": "In our tests on 28 metals, its plasma frequencies missed the measured ones by 13% in the median and were mostly too high, most of all in the magnets Fe and FeSn, at 1.7 and 2.6 times the measured."}, "notes": ["BoltzTraP2 interpolated the bands from 10268 irreducible k-points. The sums over the Fermi surface are at 300 K, without spin–orbit coupling. The plasma frequency is Drude's, unscreened. All electrons are taken to have one mean free path λ, which isn't calculated. Correlations that make electrons heavier are left out.", "These are the figures of the magnetic order that is given, and can change much with that order.", "The remaining notes are on the crystal's structure and ground state.", "r²SCAN can give a metal moments that are too large, or that the real one lacks, and can choose the wrong order."], "values": {"plasma_frequency_eV": 4.91, "rms_fermi_velocity_1e5_m_per_s": 3.13, "resistivity_times_mean_free_path_1e-16_ohm_m2": 8.49, "lowest_plasma_frequency_eV": 4.59, "highest_plasma_frequency_eV": 5.27, "resistivity_times_mean_free_path_along_best_axis_1e-16_ohm_m2": 6.5, "resistivity_times_mean_free_path_along_worst_axis_1e-16_ohm_m2": 10.9, "spin_polarisation_of_current_percent": 49}, "structure": {"cell": {"a": 8.117, "b": 4.999, "c": 8.526}, "sites": [["Ni", "2a", 0, 0, 0.0001], ["Ni", "2a", 0, 0, 0.5002], ["Ni", "4c", 0.2468, 0, 0.1677], ["Ni", "4c", 0.2479, 0, 0.6676], ["Ni", "4d", 0, 0.2497, 0.7496], ["Ni", "4e", 0.5, 0.2497, 0.0868], ["Ni", "8f", 0.2467, 0.2498, 0.9186], ["Zn", "2b", 0.5, 0, 0.3377], ["Ga", "2b", 0.5, 0, 0.838]], "relaxed_in": "r²SCAN", "starting_structure": "a calculated one from the Alexandria database"}, "ground_state": {"method": "r²SCAN", "program": "dft", "energy_above_hull_meV_per_atom": 48, "magnetic_order": "ferromagnetic"}, "notes_on_the_results": {"notes": ["The plasma frequency is 5.27 eV along b, 4.84 along c and 4.59 along a, with a root mean square of 4.91.", "The resistivity times λ is 6.50 × 10⁻¹⁶ Ω m² along b, 9.28 along c and 10.9 along a, with a harmonic mean of 8.49.", "The mean plasma frequency is 4.24 eV for the majority spin and 2.48 eV for the minority spin, which add in squares. In these sums the two spins have 0.16 and 0.85 states per eV and atom, with root-mean-square velocities of 6.76 and 1.72 × 10⁵ m/s. With one relaxation time, the current's spin polarisation is 49%, in favour of the majority spin."]}, "run_times": {"this_property": ["r²SCAN single point with band energies, 70 runs (16 atoms, 1,296 k-points, spin-polarised): from 93 s to 8.9 min (both of those: bands at 160 k-points) on 16 vCPUs, summing to 4.9 h.", "BoltzTraP2, band interpolation and Boltzmann transport, 4 runs (16 atoms, 28 bands): from 17 s (93 irreducible k-points) to 29 s (1,379 irreducible k-points) on 4 vCPUs (AMD EPYC), summing to 90 s.", "BoltzTraP2, band interpolation and Boltzmann transport, 2 runs (16 atoms, 28 bands): 65 s (3,726 irreducible k-points) and 6.7 min (10,268 irreducible k-points) on 32 vCPUs (AMD EPYC).", "Together these used 82 vCPU-hours."]}}